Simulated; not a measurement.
{"formula": "Fe", "space_group": "R-3m", "property": "electric field gradients and quadrupole couplings", "method": {"name": "r²SCAN", "program": "dft", "known_error": "In our tests on 74 crystals, none a known magnet or with a U, 83 quadrupole couplings lay typically 10% from the measured ones, but small ones can be far off, and in four salts with nearly degenerate d orbitals Fe's Mössbauer splittings were mostly 1.6 to 3 times too large."}, "notes": ["The gradients are for atoms at rest. Vzz is the tensor's principal value of largest size. A site's number counts its element's sites in the structure's order.", "The gradients are those of the magnetic state, whose order, uneven filling of the orbitals or slight distortion can give a site a gradient or an asymmetry that the structure's symmetry forbids. Where it makes a site's atoms differ, the largest is given.", "The remaining notes are on the crystal's structure and ground state.", "r²SCAN can give a metal moments that are too large, or that the real one lacks, and can choose the wrong order."], "caution": "Some of these results are doubtful; see the notes after them.", "values": {"sites": {"Fe1": {"Vzz_1e21_V_per_m2": -1.5, "asymmetry": 0.0, "Vzz_axis": "along c"}, "Fe2": {"Vzz_1e21_V_per_m2": 0.35, "asymmetry": 0.0, "Vzz_axis": "along c"}}}, "structure": {"cell": {"a": 2.544, "c": 19.52}, "sites": [["Fe", "3a", 0, 0, 0], ["Fe", "6c", 0, 0, 0.2222]], "relaxed_in": "r²SCAN", "starting_structure": "a calculated one from the Alexandria database"}, "ground_state": {"method": "r²SCAN", "program": "dft", "energy_above_hull_meV_per_atom": 145, "magnetic_order": "ferromagnetic"}, "notes_on_the_results": {"notes": ["At Fe2, a coarser mesh of k-points changes the gradient by 9%.", "By Löwdin's projections, Fe1's d orbitals hold 6.75 electrons, and dxy + dx²−y² − (dxz + dyz)/2 − dz² is −0.09, with z along the axis of Vzz; Fe2's d orbitals hold 6.74 electrons, and dxy + dx²−y² − (dxz + dyz)/2 − dz² is 0.00, with z along the axis of Vzz. These counts move charge from anions to cations, so they compare only between sites with like neighbours, and to about 0.03 electron. A positive imbalance makes Vzz more positive, but uneven p orbitals, which aren't counted, often outweigh it.", "The remaining notes are on the crystal's structure and ground state.", "Another structure of this formula, a measured one (COD 9006587) in space group Im-3m, lies 145 meV per atom below the crystal."]}, "run_times": {"this_property": ["r²SCAN single point with electric field gradients, 2 runs (3 atoms, spin-polarised): 27 s (12,250 k-points) and 64 s (33,614 k-points) on 16 vCPUs (AMD EPYC).", "r²SCAN single point (3 atoms, 6,272 k-points, spin-polarised): 60 s on 4 vCPUs (AMD EPYC).", "Together these used 28 vCPU-minutes."]}}